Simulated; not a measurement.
{"formula": "CaBi2F8", "space_group": "I4/mmm", "property": "orbital make-up of the electronic states", "method": {"name": "r²SCAN, with Löwdin's projections of the states", "program": "our DFT code", "known_error": "In our tests on 61 crystals, our DFT code and VASP agreed within 0.05 eV on a centre and 1 point on a share nine times in ten, but another choice of orbitals often changes a share by 10 to 60% of itself, and typically moves a centre by 0.1 eV, or by 0.3 for an early metal's d and 0.7 for a metal's p."}, "notes": ["Our DFT code projects the states on free atoms' orbitals, made orthogonal by Löwdin's method, and our own script averages over energy, so counts and shares are approximate.", "A shell's centre is the mean energy of the middle 80% of its filled states, over all its element's atoms, and its marks are the means around their 10% and 90% points. Its count includes its share of the bonds, so a formally empty shell has one too.", "What a shell has below the lowest energy that is counted, as in the 2s bands of N, O and F, is left out, so its count can be short.", "Energies are from the valence-band top, and states are counted down to −12 eV, or −17 for Bi 6s. A shell may have gaps between its marks, so its centre is a mean and needn't be a level. Weight in a distant band can pull a mark far out, and the centre too.", "The shares of the highest filled and the lowest empty state are means over any states that are degenerate with them. Those within 0.3 eV can differ, since a flatter band nearby can outweigh that state.", "The rest of the states lies in shells that aren't named, such as most elements' outer s, or in no orbital, as between the atoms. Most metals' empty p shells aren't projected on, so their neighbours' counts and shares take in part of that weight.", "The empty d shell of Ca is projected on for the shares, and not for the counts.", "The d shell of Ca is wide enough to take in part of the neighbours' states, so its weight in the filled states can be too high.", "These states are calculated without spin–orbit coupling, which would split Bi 6p.", "The remaining notes are on the crystal's structure and ground state.", "Without spin–orbit coupling, the gap in r²SCAN of a compound of Pb, Bi or Po can be far wider than the real one, as it is in PbTe and Bi₂Te₃.", "With spin–orbit coupling a gap in r²SCAN is usually too narrow, so it needn't be nearer the real one than the gap without."], "values": {"filled_shells": {"Bi 6s": {"electrons_per_atom": 1.9, "centre_eV": -7.05, "lower_mark_eV": -9.1, "upper_mark_eV": -0.2}, "Bi 6p": {"electrons_per_atom": 0.9, "centre_eV": -3.89, "lower_mark_eV": -4.4, "upper_mark_eV": -3.1}, "F 2p": {"electrons_per_atom": 5.7, "centre_eV": -2.47, "lower_mark_eV": -4.0, "upper_mark_eV": -1.2}}, "shares_within_0.3_eV_of_the_valence_band_top_percent": {"F 2p": 73, "Bi 6s": 26, "Ca 3d": 1, "the rest": 1}, "shares_within_0.3_eV_of_the_conduction_band_bottom_percent": {"Bi 6p": 79, "F 2p": 2, "Ca 3d": 2, "the rest": 17}, "shares_of_the_highest_filled_state_percent": {"F 2p": 70, "Bi 6s": 30, "the rest": 1}, "shares_of_the_lowest_empty_state_percent": {"Bi 6p": 80, "Ca 3d": 2, "the rest": 18}}, "structure": {"cell": {"a": 5.586, "c": 11.094}, "sites": [["Ca", "2a", 0, 0, 0], ["Bi", "4d", 0, 0.5, 0.25], ["F", "16m", 0.2358, 0.2358, 0.1317]], "relaxed_in": "r²SCAN", "starting_structure": "a calculated one, made by putting other elements into a structure from the Materials Project or the Crystallography Open Database and relaxing it with the learned potential PET-OMat"}, "ground_state": {"method": "r²SCAN", "program": "our DFT code", "energy_above_hull_meV_per_atom": 72, "magnetic_order": "none"}, "run_times": {"this_property": ["Our DFT code, r²SCAN single point with density of states, 2 runs (11 atoms, 5×5×5 k-mesh, 11×11×11 k-mesh for the density of states): 8 s each on 16 vCPUs (AMD EPYC).", "Of these, the runs added for the analysis of the shells (methods run: r²SCAN) used 2.1 vCPU-minutes.", "Of these, the runs added for the analysis of the band edges (methods run: r²SCAN) used 2.1 vCPU-minutes.", "A calculation may also rest on runs that weren't added for it."]}}